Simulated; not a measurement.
{"formula": "Ba2LuCmO6", "space_group": "Fm-3m", "property": "optical response and colour of a metal", "method": {"name": "r²SCAN", "program": "dft", "known_error": "In our tests on 21 metals, its reflectance near 633 nm missed the measured one by 4 percentage points in the median, but by 19 to 28 in copper, TiN and AuAl₂, and in an earlier test by 38 in VN."}, "notes": ["The spectrum is that of independent particles, without local fields or spin–orbit coupling. The free electrons' damping isn't calculated, but taken as 0.1 eV. The transitions between bands are smeared by 0.1 eV, and their lifetimes, which would smooth peaks and dips, are left out.", "A reflectance is a flat surface's at normal incidence, and the colour is that of its mirror reflection in daylight. They and ε are means over polarisations. The film is free-standing and has that mean ε, and the sunlight is AM1.5G. The sphere is far smaller than the wavelength, and a value for a range is a mean over photon energy. The dip is the lowest clear local minimum from 390 to 750 nm, and its place is only rough.", "These are the figures of the magnetic order that is given, and can change much with that order. The plasma energy and colour can be far off if the moments are false. Correlation, which makes the electrons of a narrow f band heavier, is left out, so the real plasma energies are probably lower. r²SCAN misplaces the f levels of Cm, so the transitions from or to them are unreliable.", "The lowest plasmon is taken as the first energy at which ε₁ rises through zero with an ε₂ under 2, or under 5 if that zero is sharp. The strongest peak of energy loss can lie far higher.", "The remaining notes are on the crystal's structure and ground state.", "Nearly all the compounds of Cm from which the hull is built are copies of like elements' compounds, so a missing competing phase is likelier than usual.", "A partly filled 5f shell has several states in r²SCAN, and a calculation can end in one that is up to 0.1 eV per atom above the lowest, with another gap and another ranking of the magnetic orders.", "The ground state's moments on curium are the spins alone, without the orbital moments that spin–orbit coupling brings. The real moments on curium, and their order, may be quite different, or they may vanish.", "r²SCAN can choose the wrong magnetic order in a metal."], "caution": "The crystal's structure or ground state is in some doubt; see the notes after the results.", "structure": {"cell": {"a": 8.626}, "sites": [["Ba", "8c", 0.25, 0.25, 0.25], ["Lu", "4a", 0, 0, 0], ["Cm", "4b", 0.5, 0.5, 0.5], ["O", "24e", 0.251, 0, 0]], "relaxed_in": "r²SCAN", "starting_structure": "a guess, made by putting other elements into another crystal's structure, with its cell estimated from like compounds, by learned potentials and a fit to DFT's volumes"}, "values": {"unscreened_plasma_energy_of_free_electrons_eV": 2.44, "lowest_plasmon_eV": 1.14, "interband_onset_eV": null, "width_of_clear_window_above_plasmon_eV": 0.04, "reflectance_percent": {"450 nm": 7, "550 nm": 8, "633 nm": 8, "650 nm": 7}, "permittivity_at_633_nm": {"ε1": 2.0, "ε2": 1.5}, "dip_in_reflectance": {"wavelength_nm": 660, "reflectance_percent": 6}, "interband_ε2": {"0.5 eV": 5.3, "0.75 eV": 0.73, "1 eV": 0.27, "1.25 eV": 1.6, "1.5 eV": 4.1, "2 eV": 1.5, "3 eV": 0.62, "5 eV": 1.3}, "colour_CIELAB": {"L*": 34, "a*": -2, "b*": 2, "C*": 3}, "sunlight_absorbed_by_an_opaque_piece_percent": 74, "daylight_through_a_10_nm_film_percent": 85, "absorption_of_a_small_sphere_in_water_um2_per_um3": {"400 to 700 nm": 8.3, "700 to 1350 nm": 24}, "mean_interband_ε2_from_800_to_2500_nm": 1.8}, "ground_state": {"method": "r²SCAN", "program": "dft", "energy_above_hull_meV_per_atom": 10, "magnetic_order": "ferromagnetic", "kind_of_order_is_decided_in_this_method": false}, "notes_on_the_results": {"notes": ["With the transitions between bands, the lowest plasmon lies at 1.14 eV, where the mean ε₁ rises through zero and ε₂, with the free electrons' part, is 1.2.", "Up to 8 eV, the mean ε₂ of the transitions between bands has local peaks of 4.2 at 1.5 eV, 1.7 at 3.5 eV, 3.0 at 4.5 eV and 5.5 at 7.5 eV. It is already over 1 at 0.3 eV, the lowest energy that is looked at, so no onset is given. But it falls under 1 higher up. Counting only energies below 5 eV, it stays there longest from 2.67 eV, and that stretch ends at 3.31 eV. It stays under 1 from the plasmon up to 1.18 eV, which is a clear window of 0.04 eV, less than the transitions are smeared by.", "Between 0.5 and 5 eV, a small sphere of it in water absorbs with its most prominent peak at 0.97 eV, where its cross-section for each volume is 120 μm² per μm³ and ε is −3.4 + 0.86i. The sphere's plasmon needs ε₁ near −3.5 and a small ε₂.", "The remaining notes are on the crystal's structure and ground state.", "The magnetic order is undecided, since the lowest states are too close to rank with confidence.", "r²SCAN puts the filled 5f levels of curium too high and the empty ones too low, which can close a gap, and then makes its magnetic order unreliable. Such salts are usually insulators, so the real crystal may well have a gap."]}, "run_times": {"this_property": ["r²SCAN single point with independent-particle optics (10 atoms, 8×8×8 k-mesh, 76 empty bands, k·p interpolation between the k-points, spin-polarised): 36 min on 4 vCPUs (Intel Xeon)."]}}